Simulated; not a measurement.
{"formula": "Ba2NbO4", "space_group": "P2_1/c", "property": "band gap", "method": {"name": "HSE06, without phonons or spin–orbit coupling", "program": "dft", "known_error": "We have no test on such magnets, and in our tests on 44 magnetic insulators of 3d metals HSE06 missed the measured gap by 0.7 eV on average."}, "notes": ["HSE06's band edges were sought on its k-mesh, at points where the ground state's bands lie at or near their edges, and where its own levels pointed to a narrower gap. So a place that symmetry doesn't fix is usually taken from those bands, and is only rough.", "An atomic sphere holds only a third to three quarters of a 4d or 5d ion's spin.", "Coordinates of k are in the reciprocal axes of the conventional cell.", "The remaining notes are on the crystal's structure and ground state.", "r²SCAN can choose the wrong magnetic order, or give one to a crystal that really has none."], "caution": "The crystal's structure or ground state is in some doubt; see the notes after the results.", "values": {"band_gap_eV": 1.35, "gap_type": "indirect, but nearly direct", "valence_top_at": "near k = (0.33, 0.03, −0.42)", "conduction_bottom_at": "zone-boundary point k = (0.5, 0, 0)", "least_direct_gap_eV": 1.36, "least_direct_gap_at": "zone-boundary point k = (0.5, 0, 0)", "sizes_of_the_largest_moments_within_atomic_spheres_μB": {"Nb": 0.15}}, "structure": {"cell": {"a": 6.056, "b": 7.525, "c": 12.807, "beta": 117.18}, "sites": [["Ba", "4e", 0.0148, 0.0159, 0.2736], ["Ba", "4e", 0.3352, 0.1784, 0.0865], ["Nb", "4e", 0.3265, 0.6969, 0.0742], ["O", "4e", 0.1093, 0.6723, 0.6103], ["O", "4e", 0.191, 0.7379, 0.4083], ["O", "4e", 0.3579, 0.2088, 0.8818], ["O", "4e", 0.4086, 0.5057, 0.184]], "relaxed_in": "r²SCAN", "starting_structure": "a guess, made by putting other elements into another crystal's structure, and relaxing or resizing it with learned potentials"}, "ground_state": {"method": "r²SCAN", "program": "dft", "energy_above_hull_meV_per_atom": 91, "band_gap_eV": 0.87, "magnetic_order": "antiferromagnetic", "kind_of_order_is_decided_in_this_method": false}, "notes_on_the_results": {"notes": ["At their nearest, the two edges' k-points lie 0.29 Å⁻¹ apart.", "The remaining notes are on the crystal's structure and ground state.", "Another structure of this formula, one from Alexandria in space group I4/mmm, lies 86 meV per atom below the crystal."]}, "run_times": {"this_property": ["HSE06 single point with band energies (28 atoms, 18 k-points, bands at 7 k-points, spin-polarised): 3.6 min on 16 vCPUs (Intel Xeon).", "PBEsol+U single point (28 atoms, 6 k-points, spin-polarised): 25 s on 4 vCPUs (Intel Xeon).", "PBEsol+U single point (28 atoms, 6 k-points, spin-polarised): 32 s on 16 vCPUs (Intel Xeon).", "HSE06 single point (28 atoms, 18 k-points, spin-polarised): 9.4 min on 16 vCPUs (Intel Xeon).", "PBEsol+U search for the lowest filling of the orbitals (28 atoms, 6 k-points, spin-polarised, light settings): 25 s on 4 vCPUs (Intel Xeon).", "HSE06 single point with band energies (28 atoms, 18 k-points, bands at 7 k-points, spin-polarised): 19 min on 32 vCPUs (Intel Xeon).", "Together these used 14 vCPU-hours."]}}